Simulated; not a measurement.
{"formula": "CuZrF6", "space_group": "P-1", "property": "effective masses", "method": {"name": "r²SCAN without spin–orbit coupling or phonons, as the bare bands' conductivity masses, averaged over each edge's carriers at 300 K", "program": "The DFT code and BoltzTraP2 26.3.1"}, "notes": ["A carrier's mass is the harmonic mean over directions.", "The distance to the next band is the least at one k-point, among the states within 0.1 eV of the edge.", "The moments are held in their order, which a real crystal may have lost at 300 K. Another order, even of nearly the same energy, can halve or double a heavy mass.", "Values are capped at 50 mₑ. A heavier mass is only rough, and the interpolation's noise can make it far too light.", "The remaining notes are on the crystal's structure and ground state.", "r²SCAN can choose the wrong magnetic order, or give one to a crystal that really has none."], "caution": "Some of these results are doubtful; see the notes after them.", "values": {"electron_mass_mₑ": 28, "electron_masses_by_direction_mₑ": {"along a": 10, "along c": "over 50", "normal to the ac plane": "over 50"}, "electron_density_of_states_mass_mₑ": 20, "effective_density_of_conduction_states_at_300_K_per_cm3": 2.3e+21, "distance_to_the_next_conduction_band_of_its_spin_eV": 3.31, "hole_mass_mₑ": 27, "hole_masses_by_direction_mₑ": {"at 29° from the normal to the ac plane": 14, "at 6° from a": 28, "at 4° from the normal to the ab plane": "over 50"}, "hole_density_of_states_mass_mₑ": 13, "effective_density_of_valence_states_at_300_K_per_cm3": 1.2e+21, "distance_to_the_next_valence_band_of_its_spin_eV": 0.83}, "structure": {"cell": {"a": 5.218, "b": 5.287, "c": 5.51, "alpha": 62.32, "beta": 89.77, "gamma": 62.03}, "sites": [["Cu", "1a", 0, 0, 0], ["Zr", "1f", 0.5, 0, 0.5], ["F", "2i", 0.1414, 0.1042, 0.2429], ["F", "2i", 0.2386, 0.1133, 0.7524], ["F", "2i", 0.3823, 0.4767, 0.2623]], "relaxed_in": "r²SCAN", "starting_structure": "a calculated one from the Materials Project"}, "ground_state": {"method": "r²SCAN", "program": "dft", "energy_above_hull_meV_per_atom": 44, "magnetic_order": "antiferromagnetic"}, "notes_on_the_results": {"notes": ["Electrons: 10.4 mₑ along a, 94 along c and 2400 normal to the ac plane, with a harmonic mean of 28.0. Their density-of-states mass, with all bands and valleys, is 20.1 mₑ. At the edge's own wavevector, the next band of its spin lies 3.54 eV higher. Among the states within 0.1 eV of the edge, that vertical distance falls to about 3.31 eV.", "Holes: 14.2 mₑ at 29° from the normal to the ac plane, 28.5 at 6° from a and 220 at 4° from the normal to the ab plane, with a harmonic mean of 27.2. Their density-of-states mass, with all bands and valleys, is 13.5 mₑ. At the edge's own wavevector, the next band of its spin lies 0.85 eV lower. Among the states within 0.1 eV of the edge, that vertical distance falls to about 0.83 eV.", "The gap of these bands, 1.18 eV, is well under HSE06's, 4.72, but HSE06 can overstate the gaps of such compounds, so either may be the nearer.", "The magnetic cell is twice as large as the crystal's primitive cell. That folds the bands, so the next band can be the same one, brought from another wavevector.", "The remaining notes are on the crystal's structure and ground state.", "The crystal's relaxation began in space group R-3 with 8 atoms in the primitive cell, and didn't keep that symmetry.", "Without a U, the gap in r²SCAN of a compound with moments on an open d shell can be several times too narrow."], "on_the_method": {"known_error": "We have no test on magnets or on bands as narrow as its electrons' and holes', whose masses depend strongly on the functional, and whose real carriers often hop as small polarons."}}, "run_times": {"this_property": ["r²SCAN single point with band energies, 4 runs (16 atoms, 168 k-points, spin-polarised): from 18 s (bands at 36 k-points) to 81 s (bands at 320 k-points) on 16 vCPUs, summing to 3.2 min.", "BoltzTraP2, band interpolation and Boltzmann transport (16 atoms, 4 bands, 127 irreducible k-points): 3 s on 4 vCPUs (AMD EPYC).", "Together these used 51 vCPU-minutes."]}}